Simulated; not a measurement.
{"formula": "HfZr4C5", "space_group": "I4/mmm", "property": "phonon-limited electrical resistivity", "method": {"name": "Harmonic phonons and their coupling to the electrons by linear response in PBEsol, with spin–orbit coupling, and then the Boltzmann equation, whose result our own script scales to the converged plasma energy", "program": "dft", "known_error": "In our tests on 16 heavy metals it gave 0.6 to 1.3 times the measured resistivities, and typically 0.85 times."}, "notes": ["Hf and Zr are ordered here on sites with like surroundings, over which a real sample may mix them at random. The resistivity is the ordered model's. Scattering by disorder is left out, and can far outweigh the phonons', so the disordered alloy's may be many times higher.", "The mesh of phonons stands for a supercell 16 Å wide. The electrons' smearing of 0.4 eV, with which the phonons were calculated, can hide a weak charge-density wave. For the sums over the Fermi surface, the phonons and their coupling were interpolated onto a much denser mesh.", "The resistivity that is given without an axis is the inverse of the conductivity's mean over directions, the mean free path is a mean too, and the plasma energy a root mean square.", "In our tests on 19 superconductors, which were without spin–orbit coupling, λ in PBEsol missed the value inferred from experiment by a factor of 1.4 on average.", "It's in PBEsol since we don't run r²SCAN's linear response with spin–orbit coupling."], "caution": "Some of these results are doubtful; see the notes after them.", "structure": {"cell": {"a": 3.321, "c": 23.494}, "sites": [["Hf", "2a", 0, 0, 0], ["Zr", "4e", 0, 0, 0.1998], ["Zr", "4e", 0, 0, 0.4006], ["C", "2b", 0, 0, 0.5], ["C", "4e", 0, 0, 0.099], ["C", "4e", 0, 0, 0.3002]], "relaxed_in": "r²SCAN", "starting_structure": "a calculated one from the Alexandria database"}, "values": {"resistivity_300K_microohm_cm": 18, "resistivity_by_axis_300K_microohm_cm": {"a": 18, "c": 17}, "resistivity_rise_300K_percent_per_K": 0.52, "resistivity_77K_microohm_cm": 0.95, "resistivity_of_8nm_wire_along_best_of_three_axes_300K_microohm_cm": 49, "current_weighted_mean_free_path_300K_nm": 23, "drude_lifetime_300K_fs": 31, "electronic_thermal_conductivity_by_wiedemann_franz_300K_W_per_m_K": 42, "plasma_energy_eV": 3.0, "plasma_energy_by_axis_eV": {"a": 3.0, "c": 3.0}, "root_mean_square_fermi_speed_1e6_m_per_s": 0.6, "states_of_both_spins_at_fermi_level_per_eV_per_atom": 0.12, "electron_phonon_coupling_lambda": 0.16, "transport_electron_phonon_coupling": 0.18, "phonon_energy_below_which_half_of_the_transport_coupling_lies_meV": 57, "phonon_energy_below_which_half_of_the_resistivity_at_77K_lies_meV": 19}, "ground_state": {"method": "r²SCAN", "program": "dft", "energy_above_hull_meV_per_atom": 3, "magnetic_order": "none"}, "notes_on_the_results": {"notes": ["The values aren't for the structure given, but for the one to which it relaxes again in PBEsol without spin–orbit coupling, where its volume is 2.6% smaller.", "In μΩ cm, the resistivity is 1207 times the transport coupling, λ_tr, over the square of the plasma energy in eV, times 0.74 for how fully 300 K excites the phonons, and times 0.99 for the rest: the current favours the states that scatter least, and the bands change within kT of the Fermi level. The rise with temperature and the value at 77 K are by Ziman's formula, which at 77 K lay 10 to 80% above the full Boltzmann equation in our tests.", "The wire is a square one along c, the best of three directions at right angles, whose walls scatter every electron diffusely. Wires in other directions may differ: in our two tests on cubic metals, they gave up to 7% more in NiAl, and about twice as much in ReO₃.", "The mean free path isn't scaled to the converged plasma energy, and its convergence with the mesh for the Fermi surface wasn't checked. With an eighth of the points on the mesh for the Fermi surface, the resistivity comes out 1% higher, and the wire's differs by 2%. The full mesh's density of states is within 3% of the converged one. The phonons' own mesh wasn't refined. The phonons were calculated directly at none of the wavevectors that would double the primitive cell, so an instability there could be missed."]}, "run_times": {"this_property": ["PBEsol single point, 2 runs (10 atoms): 5 s (81 k-points) and 12 s (675 k-points) on 4 vCPUs (Intel Xeon 6975P-C).", "PBEsol relaxation (10 atoms, 288 k-points, 5 steps): 7 s on 4 vCPUs (AMD EPYC 9R45).", "PBEsol+SOC DFPT electron–phonon coupling with its ground state, Boltzmann resistivity and Eliashberg equations (10 atoms, 200 k-points, 25-point q-mesh, 5,400-point fine k- and q-mesh): 98 min on 60 vCPUs (Intel Xeon).", "Together these used 98 vCPU-hours."]}}